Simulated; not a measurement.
{"formula": "NbVZn4", "space_group": "F-43m", "property": "magnetic moments under pressure", "method": {"name": "r²SCAN, from cells of slightly less and more volume with the shape and atoms relaxed, at 0 K", "program": "dft", "known_error": "In our tests of r²SCAN on three strongly magnetic metals, the net moment's fall with pressure was within 12% of the measured one in two of them, but three times too small in YFe₂, and in 29 crystals whose d ln m/d ln V was 1 or more, another meta-GGA found no magnetic order in half, and typically differed by a factor of two in the rest."}, "notes": ["The remaining notes are on the crystal's structure and ground state.", "r²SCAN can give a metal moments that are too large, or that the real one lacks, and can choose the wrong order."], "values": {"log_moment_slope_with_log_volume": 7.01, "hydrostatic_bulk_modulus_GPa": 117}, "structure": {"cell": {"a": 6.994}, "sites": [["Nb", "4a", 0, 0, 0], ["V", "4c", 0.25, 0.25, 0.25], ["Zn", "16e", 0.6247, 0.6247, 0.6247]], "relaxed_in": "r²SCAN", "starting_structure": "a calculated one from the Alexandria database"}, "ground_state": {"method": "r²SCAN", "program": "dft", "energy_above_hull_meV_per_atom": 60, "magnetic_order": "ferrimagnetic"}, "notes_on_the_results": {"notes": ["With 2% less and more volume (steps of 0.02 in ln V), and the shape and atoms relaxed, in the same magnetic order, the pressure changes by +2.46 and −2.22 GPa, which is a bulk modulus of 117 GPa.", "The integral of the spin density's size, which is 0.46 μB per atom, changes by −14.63% when squeezed and by +13.40% when stretched, so d ln m/d ln V is 7.01. The net moment changes by −0.126 and +0.109 μB per formula unit."]}, "run_times": {"this_property": ["r²SCAN relaxation in a fixed cell, 3 runs (6 atoms, 1,024 k-points, spin-polarised): from 8 s (2 steps) to 15 s (3 steps) on 16 vCPUs (Intel Xeon), summing to 35 s."]}}